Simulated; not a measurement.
{"subject": "Diffusion of one O adatom on Au(111)", "series": ["Adatoms on Au(111), in which the adatom changes", "O adatoms on metals' close-packed faces, in which the substrate's metal changes"], "substrate": "The cell has Au₆₄ and one adatom, in 11.60 × 11.60 Å at 60°, and is 22.6 Å high. It was cut from the fcc crystal (a = 4.101 Å in r²SCAN+rVV10), with close-packed rows along x, and its lowest 32 atoms are held. The clean slab was relaxed in each semilocal method, also from one random shake, which found nothing lower by over 0.02 eV. No other reconstruction was tried, whatever the real face does.", "method": {"r²SCAN+rVV10": "Plane-wave PAW in the DFT code, with a cutoff of 570 eV (the middle of a smooth one), 3 × 3 k-points centred on Γ, Gaussian smearing of 0.15 eV extrapolated to zero, and a dipole correction. Sites and saddles were run without spin, unless a test of each found a lower magnetic state. Each site and saddle is converged to 0.03 eV/Å on DFT's own forces, and each saddle's DFT curvature along its path is negative or nearly zero, unless a doubt says otherwise. Forces had an SCF tolerance of 1e-6 eV an atom, which is looser than the default. Each energy had the default, and the program's search for lower electronic states.", "PBEsol": "Converged in the same way at its own lattice constant (-0.4%), with a cutoff of 510 eV. Its points began at r²SCAN+rVV10's, and it had no search of its own for other sites or paths.", "RPBE": "Converged in the same way at its own lattice constant (+2.4%), with a cutoff of 510 eV. Its points began at r²SCAN+rVV10's, and it had no search of its own for other sites or paths.", "search": "The learned potential PET-MAD-S v1.6.0, corrected to this case's 10 r²SCAN+rVV10 points, proposed the structures. From 6 unlike places it found 2 sites and traced 2 paths between sites. Exchange with the surface's atoms isn't covered. Every energy here is DFT's, but which sites a saddle joins, and the stability of each point in other directions, rest on that corrected potential.", "left_out": "The energies have no zero-point or thermal part, and no spin–orbit coupling. The cell is neutral, and the surface has no defects but those named."}, "known_errors": ["Against 87 measured barriers on flat faces, mostly of metals, r²SCAN+rVV10's median error is 26% (0.08 eV), more often too high than too low, which misses our mark of 20%. Between cases that share an adatom or a substrate and differ by over 0.1 eV, it has the right order in 169 of 186 pairs, with a mean error of 47% of the mean difference. The measurements have errors too, and those of different laboratories sometimes differ severalfold. On the 67 that all three have, the median errors are 25% in r²SCAN+rVV10, 26% in PBEsol and 19% in RPBE.", "Against 26 measured adsorption energies of metal atoms, nearly all on metals, r²SCAN+rVV10's median error is 26% (0.53 eV; always guessing the measured median gives 15%), and it binds too strongly in 21. That misses our mark of 10%.", "A harder search from other starts, begun on another potential, was made for 24 random cases of this sort. It changed none of 31 barriers by over 0.03 eV, and 2 more had a value in only one of the searches. Rearranged structures are only met by chance, and it met one over 0.1 eV below the usual search's lowest in 1 of those cases. In one its lowest site was 1.6 eV (20%) higher.", "In 15 random cases on flat metals, two more layers with a finer k-mesh and more vacuum changed barriers by a mean of 0.01 eV (2% of their mean size) and at most 0.03 eV, and adsorption energies by a mean of 0.04 eV (1% or less of their mean size) and at most 0.14 eV. In 1 case the larger cell gave no barrier. In one more the two cells' lowest sites were unlike structures, 2.8 eV apart.", "In 11 random cases on flat metals, a wider cell changed barriers by a mean of 0.01 eV (3% of their mean size) and at most 0.07 eV, and adsorption energies by a mean of 0.04 eV (1% of their mean size) and at most 0.11 eV. In one more the two cells' lowest sites were unlike structures, 1.1 eV apart."], "meanings": "An adsorption energy is from the clean slab and the free atom, and is negative where the atom binds. A barrier for hopping is the highest saddle on the lowest route that was found from the adatom's lowest site to a copy of it, less that site's energy. A structure counts as rearranged, and not as a site, if an atom of the slab has left its place, or if the adatom lies over 2 Å below where it would touch the slab from above (by covalent radii).", "energies_eV": {"barrier for hopping, in the easiest direction": {"r²SCAN+rVV10": 0.52, "PBEsol": 0.503, "RPBE": 0.435}, "adsorption energy": {"r²SCAN+rVV10": -3.097, "PBEsol": -3.649, "RPBE": -2.809}}, "agreement_between_methods": ["The barrier for hopping spans 0.085 eV among these 3 methods, or 17% of their mean size.", "The adsorption energy spans 0.840 eV among these 3 methods, or 26% of their mean size.", "They agree on the sign of each energy that more than one of them gives."], "rates_per_second": {"about": "At 25, 100, 250 and 400 °C, for crossing one copy of that saddle from the site that its barrier counts from, by transition-state theory with no tunnelling or recrossing. Every method takes r²SCAN+rVV10's prefactors, which treat the adatom alone, on a held slab, as a quantum harmonic oscillator. The prefactors haven't been checked against measurements, and an error of 0.1 eV in a barrier changes a rate 49-fold at 25 °C and 5.6-fold at 400 °C.", "hopping, in the easiest direction": {"prefactor": "7.9e12, 7.8e12, 7.7e12, 7.7e12 (from vibrations of 10.3, 10.4 and 10.4 THz at the site, and 11.8 and 12.4 THz across the saddle)", "r²SCAN+rVV10": "1.3e4, 7.4e5, 7.5e7, 9.8e8", "PBEsol": "2.5e4, 1.3e6, 1.1e8, 1.3e9", "RPBE": "3.5e5, 1.0e7, 5.0e8, 4.2e9", "fastest_over_slowest": "27, 14, 6.6, 4.3"}}, "routes_in_r²SCAN+rVV10": {"barrier for hopping, in the easiest direction": "Routes of this height span the whole plane. On the corrected potential one of them has 2 moves, of 1.7 and 1.7 Å, and advances by (1.4, 2.5) Å."}, "sites_and_saddles_in_r²SCAN+rVV10": {"lowest site": {"place": "an fcc hollow (above no atom of the second layer)", "nearest_neighbours_A": "3 Au at 2.12", "height_over_the_clean_slab's_outermost_atom_A": 1.07, "most_displaced_atom_of_the_slab": "Au, by 0.22 Å", "adatom's_Bader_charge_e": -0.83, "adatom's_Hirshfeld_moment_muB": 0.0, "change_in_the_work_function_eV": 0.21, "atoms_around_the_adatom_A": "O 0.00 0.00 0.00; Au 0.00 1.88 -0.99; Au -1.62 -0.94 -0.99; Au 1.62 -0.94 -0.99; Au 2.94 1.70 -1.11; Au 0.00 -3.39 -1.11; Au -2.94 1.70 -1.11; Au 1.43 0.83 -3.41; Au 0.00 -1.66 -3.41; Au -1.43 0.83 -3.41"}, "saddle of the hop": {"energy_over_the_lowest_site_eV": 0.52, "place": "a bridge", "nearest_neighbours_A": "2 Au at 2.06", "height_over_the_clean_slab's_outermost_atom_A": 1.27, "most_displaced_atom_of_the_slab": "Au, by 0.23 Å", "adatom's_Bader_charge_e": -0.8, "adatom's_Hirshfeld_moment_muB": 0.0, "change_in_the_work_function_eV": 0.28, "adatom's_rough_share_of_the_motion_along_the_path": 0.88, "atoms_around_the_adatom_A": "O 0.00 0.00 0.00; Au -1.66 0.10 -1.21; Au 1.66 0.10 -1.21; Au 0.00 -2.40 -1.25; Au 0.00 2.71 -1.29; Au 0.00 -0.67 -3.61; Au 2.95 -2.43 -1.27; Au -2.95 -2.43 -1.27; Au 2.92 2.70 -1.30; Au -2.92 2.70 -1.30"}, "other site 1": {"energy_over_the_lowest_site_eV": 0.284, "place": "an hcp hollow (above an atom of the second layer)", "nearest_neighbours_A": "3 Au at 2.12", "height_over_the_clean_slab's_outermost_atom_A": 1.14, "most_displaced_atom_of_the_slab": "Au, by 0.27 Å", "adatom's_Bader_charge_e": -0.83, "adatom's_Hirshfeld_moment_muB": 0.0, "change_in_the_work_function_eV": 0.22, "atoms_around_the_adatom_A": "O 0.00 0.00 0.00; Au 1.63 0.94 -0.98; Au -1.63 0.94 -0.97; Au 0.00 -1.88 -0.98; Au 0.00 0.00 -3.45; Au 0.00 3.40 -1.15; Au 2.94 -1.70 -1.15; Au -2.94 -1.70 -1.15"}}, "clean_surface": {"work_function_eV": {"r²SCAN+rVV10": 5.18, "PBEsol": 5.23, "RPBE": 4.95}, "top_layer's_d_band_centre_from_the_Fermi_level_eV": {"r²SCAN+rVV10": {"Au": -3.71}}}, "free_atom": {"moment_muB": {"r²SCAN+rVV10": 2.0, "PBEsol": 2.0, "RPBE": 2.0}}, "run_times": ["r²SCAN+rVV10 relaxation of a bulk metal in the DFT code (1 atoms): 8 s on 8 vCPUs (AMD EPYC).", "r²SCAN+rVV10 relaxation of a clean slab (64 atoms): 400 s on 16 vCPUs (AMD EPYC).", "search for sites and paths on the learned potential PET-MAD-S v1.6.0 (65 atoms): 122 s on 8 vCPUs (AMD EPYC).", "r²SCAN+rVV10 single points that steer the search in the DFT code, 2 runs (65 atoms): 122 to 333 s each on 16 vCPUs (AMD EPYC, AMD EPYC 9755).", "search for sites and paths on the learned potential PET-MAD-S v1.6.0, corrected to the DFT points so far, 2 runs (65 atoms): 168 to 175 s each on 8 vCPUs (AMD EPYC).", "r²SCAN+rVV10 points that settle a minimum, and its search for lower states, in the DFT code, 2 runs (65 atoms): 473 to 783 s each on 16 vCPUs (AMD EPYC, Intel Xeon).", "r²SCAN+rVV10 points that settle a saddle, and its search for lower states, in the DFT code (65 atoms): 991 s on 16 vCPUs (Intel Xeon).", "r²SCAN+rVV10 single point of a clean slab, with the search for lower states, in the DFT code (64 atoms): 752 s on 16 vCPUs (Intel Xeon).", "r²SCAN+rVV10 states of a free atom in the DFT code (1 atoms): 51 s on 8 vCPUs (AMD EPYC).", "r²SCAN+rVV10 single points for the adatom's vibrations in the DFT code, 2 runs (65 atoms): 299 to 490 s each on 16 vCPUs (AMD EPYC).", "PBEsol relaxation of a bulk metal in the DFT code (1 atoms): 7 s on 8 vCPUs (AMD EPYC).", "PBEsol relaxation of a clean slab, 2 runs (64 atoms): 18 to 185 s each on 16 vCPUs (AMD EPYC).", "PBEsol single point of a clean slab, with the search for lower states, in the DFT code (64 atoms): 234 s on 16 vCPUs (AMD EPYC).", "PBEsol states of a free atom in the DFT code (1 atoms): 16 s on 8 vCPUs (AMD EPYC).", "PBEsol points that settle a minimum, and its search for lower states, in the DFT code, 2 runs (65 atoms): 296 to 313 s each on 16 vCPUs (AMD EPYC).", "PBEsol points that settle a saddle, and its search for lower states, in the DFT code (65 atoms): 704 s on 16 vCPUs (Intel Xeon).", "RPBE relaxation of a bulk metal in the DFT code (1 atoms): 7 s on 8 vCPUs (AMD EPYC).", "RPBE relaxation of a clean slab, 2 runs (64 atoms): 19 to 195 s each on 16 vCPUs (AMD EPYC).", "RPBE single point of a clean slab, with the search for lower states, in the DFT code (64 atoms): 568 s on 16 vCPUs (AMD EPYC 9755).", "RPBE states of a free atom in the DFT code (1 atoms): 16 s on 8 vCPUs (AMD EPYC).", "RPBE points that settle a minimum, and its search for lower states, in the DFT code, 2 runs (65 atoms): 269 to 311 s each on 16 vCPUs (AMD EPYC).", "RPBE points that settle a saddle, and its search for lower states, in the DFT code (65 atoms): 274 s on 16 vCPUs (AMD EPYC)."]}